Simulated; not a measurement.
{"series": "Ions by the loss of H from GaHₙ(OH2), in the gas", "what_changes": "the number of H ligands, n", "about": "These values are gathered from the members' own records, and the series may have further members that aren't given here. A pair of members is compared in the methods that have both. The methods disagree on it if two put it in opposite orders, each by more than any stated margin, and it's otherwise too close to tell if one is within that margin. Signs are counted likewise. A percentage is null where the mean size is within the margin. Agreement between methods doesn't show that they're right.", "quantities": [{"quantity": "the threshold at 0 K of dissociative attachment, with the electron on what is lost, in eV"}, {"quantity": "the threshold at 0 K of dissociative ionisation, in eV", "methods_and_checks": ["A threshold is the least energy that an electron has to bring for the parts at rest, with no barrier or resonance calculated, and a negative one means that the step gives out energy. Single points in PySCF, in a triple-zeta basis with diffuse functions (quadruple zeta for CCSD(T)), on ωB97X-D3(BJ) structures, with a shared spin–orbit shift and, unless the value is vertical, zero-point energy. A member may never have been made. Each ion has the lowest form that any start reached. Other isomers weren't searched for, and may lie lower. The check that follows covers only the members that are marked as within it. On 16 measured thresholds of dissociative ionisation (of halomethanes, three hydrides and three carbonyls), ωB97M-V is off by a mean of 0.25 eV (2.1%), which passes the limit of 3% that was set beforehand, as do its trends."], "members": [{"member": "e⁻ + GaH(OH2) → Ga(OH2)⁺ + H + 2 e⁻", "ωB97M-V": 7.94, "PBE0-D3(BJ)": 7.91, "r²SCAN-D4": 8.08, "B2GP-PLYP-D3(BJ)": 7.86, "CCSD(T)": 8.0}, {"member": "e⁻ + GaH2(OH2) → GaH(OH2)⁺ + H + 2 e⁻", "ωB97M-V": 9.11, "PBE0-D3(BJ)": 9.06, "r²SCAN-D4": 9.19, "B2GP-PLYP-D3(BJ)": 9.02, "CCSD(T)": 9.18}, {"member": "e⁻ + GaH3(OH2) → GaH2(OH2)⁺ + H + 2 e⁻", "ωB97M-V": 9.24, "PBE0-D3(BJ)": 9.18, "r²SCAN-D4": 9.31, "B2GP-PLYP-D3(BJ)": 9.16, "CCSD(T)": 9.3}], "agreement": {"margin": 0.05, "all methods": {"on_each_member's_sign": {"agree": 3, "disagree": 0}, "on_each_pair's_order": {"agree": 3, "disagree": 0}}, "PBE0-D3(BJ) against ωB97M-V": {"on_each_member's_sign": {"agree": 3, "disagree": 0}, "on_each_pair's_order": {"agree": 3, "disagree": 0}, "mean_difference": -0.0467, "mean_absolute_difference_as_percent_of_the_mean_size": 0.5, "mean_absolute_difference_in_changes_between_members_as_percent_of_their_mean_size": 2.3}, "r²SCAN-D4 against ωB97M-V": {"on_each_member's_sign": {"agree": 3, "disagree": 0}, "on_each_pair's_order": {"agree": 3, "disagree": 0}, "mean_difference": 0.0967, "mean_absolute_difference_as_percent_of_the_mean_size": 1.1, "mean_absolute_difference_in_changes_between_members_as_percent_of_their_mean_size": 5.4}, "B2GP-PLYP-D3(BJ) against ωB97M-V": {"on_each_member's_sign": {"agree": 3, "disagree": 0}, "on_each_pair's_order": {"agree": 3, "disagree": 0}, "mean_difference": -0.0833, "mean_absolute_difference_as_percent_of_the_mean_size": 1.0, "mean_absolute_difference_in_changes_between_members_as_percent_of_their_mean_size": 0.8}, "CCSD(T) against ωB97M-V": {"on_each_member's_sign": {"agree": 3, "disagree": 0}, "on_each_pair's_order": {"agree": 3, "disagree": 0}, "mean_difference": 0.0633, "mean_absolute_difference_as_percent_of_the_mean_size": 0.7, "mean_absolute_difference_in_changes_between_members_as_percent_of_their_mean_size": 0.8}}}, {"quantity": "the threshold at 0 K of dissociative attachment, with the electron on what remains, in eV"}]}